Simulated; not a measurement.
{"material": "amorphous Hf₀.₉Al₀.₁O₁.₁₉N₀.₅₁ on Ga₂AsP", "family": "amorphous insulators on silicon, germanium and other cubic channels", "design": {"channel": "Ga2AsP", "host": "Hf", "guest": "Al", "share": 0.1, "nitrogen": 0.3}, "what": "one periodic stack of amorphous Hf₀.₉Al₀.₁O₁.₁₉N₀.₅₁ and Ga₂AsP(001), with two interfaces", "formula": "Al5Ga48Hf42As20N27O63P20", "method": "A stack is periodic, with two abrupt interfaces on Ga₂AsP(001), and has no native oxide, interlayer, hydrogen or fixed charge. Both of the channel's faces end in Ga. The insulator has just enough extra anions to take the electrons of the faces' cut bonds. The channel is an unstrained, ordered cell of eight atoms, and not a random alloy. The insulator was melted and quenched between the faces by the learned potential PET-MAD, with every mass set to 25 u, under restraints that keep the channel whole, its back bonds free of anions, the anions apart and the film unpolarised. Then r²SCAN relaxed it for up to about eight steps at one k-point, with the channel's inner planes held, and lined up the two sides by the potentials at their atoms. The insulator's edges are medians over 6 cells of the glass alone, which PET-MAD quenched and r²SCAN relaxed. They are from PBE0 with 1/ε∞ of exact exchange, in one snapshot of PET-MAD's zero-point and 300 K vibrations. The channel's edges are HSE06's at r²SCAN's lattice, with the valence edge raised as spin–orbit coupling raises r²SCAN's. The code is our DFT code, but for the channel's lattice and spin–orbit shift and the glass's ε∞, which are VASP's.", "check_against_measurements": {"summary": "This method failed its check, against internal photoemission from one group on 12 channels and photoemission from seven groups on silicon. Between channels, a change in the insulator's conduction edge over the channel's valence edge was 0.68 eV off (root mean square), where 0.5 was allowed and predicting no change gives 0.70. A change of insulator was 0.69 eV off for electrons, against 0.64, and 0.87 for holes, against 0.92. Without silica, both were about twice as far off as predicting no change. Against internal photoemission, the conduction edges of insulators other than silica lay 0.5 eV too low on silicon, on average, and 0.5 eV too high on germanium. Barriers for holes were 0.7 eV too high on average, and Al₂O₃'s and HfO₂'s on silicon 0.9 to 2.3 eV too high. Nine of the alloy channels weren't compared, SiGe among them. The channel's gap, which the barrier for electrons subtracts, is unchecked, as are the density, the permittivity and the bonds.", "properties": {}}, "caveats": ["The potential feels no long-range field, and it sets where the ions near the interface end up, and so the interface's dipole. Melting eight pairs again in r²SCAN moved their mean barriers by up to 0.7 eV, and the standard errors leave that out.", "A stack has a gap if r²SCAN gives it over 0.3 eV at its one k-point. The others are averaged in, and the mean is unsound if they are the majority.", "By our own rule, a cell is partly crystallised if its cations' strongest Bragg peak is over half a perfect crystal's. Glassy ones have 0.15 to 0.4 of it, and some lie between.", "The hybrid's gaps of these glasses can miss those of real films by about 2 eV either way. Silica's is 9.9 eV against a measured 8.9 (Afanas'ev and Stesmans, 2000)."], "this_stack": {"electron_barrier_ev": 0.753, "hole_barrier_ev": 1.811, "r2scan_gap_at_one_k_point_ev": 1.885}, "mean_of_all_stacks": {"electron_barrier_ev": 0.933, "hole_barrier_ev": 1.633, "percent_with_a_gap": 90.0}, "partly_crystallised": false, "strongest_bragg_peak_of_the_cations": 0.291, "mean_atom_of_the_channel_faces": {"bonds_to_insulator_anions": 2.0, "bonds_to_insulator_cations": 0.188, "bonds_along_the_face": 0.0, "share_with_under_four_bonds": 0.0}, "largest_force_left_ev_angstrom": 0.72, "quench_ps": 13.8, "structure_from_learned_potential": {"lattice_angstrom": [[11.115, 0.0, 0.0], [0.0, 11.115, 0.0], [0.0, 0.0, 30.547]], "sites_fractional": [["Ga", 0.0036, 0.9743, 0.4521], ["Ga", 0.2773, 0.2577, 0.4576], ["Ga", 0.9904, 0.493, 0.457], ["Ga", 0.2939, 0.7889, 0.4643], ["Ga", 0.5041, 0.006, 0.4607], ["Ga", 0.787, 0.2703, 0.4649], ["Ga", 0.5066, 0.4827, 0.44], ["Ga", 0.7168, 0.7126, 0.4512], ["P", 0.1298, 0.3735, 0.4156], ["As", 0.379, 0.1203, 0.4085], ["P", 0.1374, 0.8643, 0.4096], ["As", 0.3706, 0.6314, 0.4121], ["P", 0.6444, 0.3572, 0.4074], ["As", 0.8803, 0.1231, 0.4128], ["P", 0.6262, 0.8772, 0.4138], ["As", 0.8787, 0.6247, 0.4091], ["Ga", 0.0067, 0.2492, 0.366], ["Ga", 0.2441, 0.0001, 0.3638], ["Ga", 0.0089, 0.7507, 0.3635], ["Ga", 0.2432, 0.5022, 0.3661], ["Ga", 0.5073, 0.2457, 0.3636], ["Ga", 0.7471, 0.0012, 0.3659], ["Ga", 0.5034, 0.7532, 0.3655], ["Ga", 0.748, 0.4976, 0.3633], ["P", 0.125, 0.125, 0.3184], ["As", 0.375, 0.375, 0.3184], ["P", 0.125, 0.625, 0.3184], ["As", 0.375, 0.875, 0.3184], ["P", 0.625, 0.125, 0.3184], ["As", 0.875, 0.375, 0.3184], ["P", 0.625, 0.625, 0.3184], ["As", 0.875, 0.875, 0.3184], ["Ga", 0.0044, 0.0, 0.2729], ["Ga", 0.2456, 0.25, 0.2729], ["Ga", 0.0044, 0.5, 0.2729], ["Ga", 0.2456, 0.75, 0.2729], ["Ga", 0.5044, 0.0, 0.2729], ["Ga", 0.7456, 0.25, 0.2729], ["Ga", 0.5044, 0.5, 0.2729], ["Ga", 0.7456, 0.75, 0.2729], ["P", 0.125, 0.375, 0.2274], ["As", 0.375, 0.125, 0.2274], ["P", 0.125, 0.875, 0.2274], ["As", 0.375, 0.625, 0.2274], ["P", 0.625, 0.375, 0.2274], ["As", 0.875, 0.125, 0.2274], ["P", 0.625, 0.875, 0.2274], ["As", 0.875, 0.625, 0.2274], ["Ga", 0.0044, 0.25, 0.1819], ["Ga", 0.2456, 0.0, 0.1819], ["Ga", 0.0044, 0.75, 0.1819], ["Ga", 0.2456, 0.5, 0.1819], ["Ga", 0.5044, 0.25, 0.1819], ["Ga", 0.7456, 0.0, 0.1819], ["Ga", 0.5044, 0.75, 0.1819], ["Ga", 0.7456, 0.5, 0.1819], ["P", 0.125, 0.125, 0.1365], ["As", 0.375, 0.375, 0.1365], ["P", 0.125, 0.625, 0.1365], ["As", 0.375, 0.875, 0.1365], ["P", 0.625, 0.125, 0.1365], ["As", 0.875, 0.375, 0.1365], ["P", 0.625, 0.625, 0.1365], ["As", 0.875, 0.875, 0.1365], ["Ga", 0.0004, 0.0069, 0.0887], ["Ga", 0.2403, 0.2515, 0.0903], ["Ga", 0.0088, 0.4936, 0.0889], ["Ga", 0.24, 0.7546, 0.0903], ["Ga", 0.4997, 0.0053, 0.0908], ["Ga", 0.7479, 0.2497, 0.0878], ["Ga", 0.5013, 0.5044, 0.0923], ["Ga", 0.7437, 0.7484, 0.0904], ["P", 0.1261, 0.3659, 0.038], ["As", 0.3623, 0.1231, 0.0463], ["P", 0.1224, 0.882, 0.0434], ["As", 0.3753, 0.6327, 0.0436], ["P", 0.6165, 0.3799, 0.0471], ["As", 0.8814, 0.1302, 0.0349], ["P", 0.6211, 0.8821, 0.0458], ["As", 0.8662, 0.6092, 0.0463], ["Ga", 0.0332, 0.2219, 0.98], ["Ga", 0.2489, 0.007, 0.9906], ["Ga", 0.9737, 0.7633, 0.0096], ["Ga", 0.2765, 0.4765, 0.9999], ["Ga", 0.4876, 0.2593, 0.0056], ["Ga", 0.7654, 0.9733, 0.9979], ["Ga", 0.4942, 0.7742, 0.9963], ["Ga", 0.7113, 0.5139, 0.9981], ["N", 0.4835, 0.7488, 0.6297], ["Hf", 0.6039, 0.095, 0.7248], ["O", 0.1122, 0.2414, 0.8263], ["O", 0.8337, 0.0177, 0.579], ["O", 0.9267, 0.9726, 0.8037], ["N", 0.3096, 0.1349, 0.7948], ["N", 0.8344, 0.8927, 0.6598], ["Hf", 0.972, 0.5155, 0.6921], ["N", 0.3253, 0.9776, 0.6676], ["Hf", 0.6594, 0.827, 0.6548], ["O", 0.5117, 0.6873, 0.8029], ["O", 0.0616, 0.7185, 0.9599], ["O", 0.6865, 0.7717, 0.5914], ["N", 0.4039, 0.9024, 0.4934], ["N", 0.2619, 0.5552, 0.9437], ["Hf", 0.0514, 0.5708, 0.7965], ["O", 0.8426, 0.829, 0.9806], ["O", 0.0429, 0.2513, 0.5514], ["N", 0.6363, 0.2326, 0.7706], ["O", 0.5488, 0.8158, 0.9228], ["Hf", 0.8214, 0.8362, 0.5506], ["N", 0.0076, 0.7397, 0.8277], ["O", 0.8428, 0.6376, 0.678], ["Al", 0.0107, 0.2874, 0.6578], ["O", 0.1253, 0.0223, 0.5795], ["O", 0.7289, 0.2199, 0.6075], ["Hf", 0.2863, 0.3177, 0.8134], ["N", 0.3611, 0.884, 0.9633], ["O", 0.1803, 0.4562, 0.8005], ["O", 0.7695, 0.1665, 0.7007], ["O", 0.8843, 0.4948, 0.7595], ["O", 0.1045, 0.0519, 0.4934], ["N", 0.7117, 0.4161, 0.6928], ["O", 0.7617, 0.731, 0.779], ["O", 0.8897, 0.3884, 0.4881], ["Hf", 0.187, 0.7592, 0.7346], ["O", 0.968, 0.3348, 0.7095], ["Hf", 0.3069, 0.0354, 0.7363], ["Al", 0.4716, 0.6527, 0.6828], ["N", 0.463, 0.2033, 0.6924], ["Hf", 0.5315, 0.0137, 0.9295], ["O", 0.0331, 0.5577, 0.5129], ["O", 0.8176, 0.1771, 0.5168], ["O", 0.4653, 0.3767, 0.8422], ["Hf", 0.5127, 0.8194, 0.5612], ["Hf", 0.6772, 0.1111, 0.5516], ["O", 0.6242, 0.3791, 0.5184], ["O", 0.713, 0.3977, 0.8605], ["Hf", 0.1172, 0.6798, 0.5522], ["O", 0.1551, 0.4023, 0.6645], ["Hf", 0.3684, 0.4398, 0.9109], ["N", 0.5142, 0.114, 0.8719], ["Hf", 0.079, 0.0953, 0.792], ["N", 0.176, 0.1564, 0.7093], ["Hf", 0.2375, 0.7346, 0.9505], ["N", 0.2971, 0.1917, 0.5173], ["Hf", 0.2255, 0.2834, 0.5692], ["O", 0.1339, 0.4483, 0.5763], ["O", 0.4053, 0.3745, 0.9705], ["N", 0.2727, 0.6347, 0.599], ["Hf", 0.5339, 0.3827, 0.7276], ["O", 0.6292, 0.6528, 0.9756], ["O", 0.4545, 0.4956, 0.6831], ["N", 0.9861, 0.2884, 0.9222], ["O", 0.7163, 0.9783, 0.7615], ["O", 0.9866, 0.1352, 0.6443], ["O", 0.9145, 0.1812, 0.7727], ["Al", 0.8083, 0.0774, 0.7938], ["O", 0.5731, 0.1403, 0.4938], ["Hf", 0.7306, 0.5932, 0.7339], ["Hf", 0.6245, 0.2395, 0.8406], ["O", 0.0545, 0.6067, 0.641], ["O", 0.8661, 0.8143, 0.8901], ["O", 0.6393, 0.9376, 0.5387], ["Hf", 0.2858, 0.2898, 0.692], ["Hf", 0.4729, 0.2828, 0.5239], ["O", 0.1786, 0.7524, 0.8902], ["Hf", 0.7266, 0.756, 0.9312], ["O", 0.1163, 0.0208, 0.8529], ["N", 0.4776, 0.9711, 0.7553], ["Hf", 0.17, 0.8479, 0.8321], ["N", 0.1564, 0.1129, 0.9547], ["Hf", 0.3128, 0.8071, 0.6356], ["O", 0.542, 0.1465, 0.9679], ["Hf", 0.446, 0.0971, 0.6371], ["Hf", 0.7348, 0.3963, 0.6248], ["Hf", 0.8045, 0.0696, 0.6472], ["O", 0.9809, 0.5224, 0.8623], ["O", 0.3656, 0.9213, 0.582], ["O", 0.581, 0.4974, 0.5973], ["Hf", 0.1601, 0.0544, 0.6481], ["O", 0.7012, 0.9656, 0.9412], ["O", 0.8004, 0.4996, 0.5681], ["Hf", 0.8091, 0.3146, 0.7424], ["O", 0.3512, 0.8789, 0.8492], ["Al", 0.1765, 0.5216, 0.6255], ["O", 0.6166, 0.5833, 0.4683], ["O", 0.4475, 0.5832, 0.8799], ["O", 0.8533, 0.6035, 0.9277], ["Al", 0.4264, 0.5515, 0.586], ["N", 0.9732, 0.7696, 0.5796], ["O", 0.668, 0.6712, 0.8695], ["O", 0.2611, 0.3146, 0.8842], ["Hf", 0.6545, 0.5509, 0.535], ["O", 0.5109, 0.1648, 0.5772], ["N", 0.0582, 0.6373, 0.7307], ["Hf", 0.9788, 0.0825, 0.5415], ["O", 0.908, 0.935, 0.5023], ["N", 0.9227, 0.3905, 0.6246], ["N", 0.6038, 0.7232, 0.7097], ["Hf", 0.5872, 0.5263, 0.8357], ["Hf", 0.9648, 0.7701, 0.6466], ["O", 0.5901, 0.8925, 0.8333], ["O", 0.7581, 0.7078, 0.5107], ["O", 0.2176, 0.6995, 0.794], ["Hf", 0.2533, 0.978, 0.5286], ["Hf", 0.5951, 0.8273, 0.7697], ["O", 0.1223, 0.8544, 0.6621], ["Hf", 0.8523, 0.8232, 0.8251], ["O", 0.49, 0.6473, 0.5426], ["N", 0.6113, 0.0082, 0.6549], ["N", 0.1739, 0.9299, 0.7654], ["Hf", 0.9949, 0.6798, 0.8959], ["O", 0.7606, 0.133, 0.8435], ["O", 0.4066, 0.3712, 0.47], ["N", 0.1907, 0.8029, 0.5145], ["O", 0.3565, 0.3567, 0.7498], ["Hf", 0.9588, 0.4169, 0.5557], ["Hf", 0.8573, 0.4216, 0.9062], ["O", 0.3267, 0.716, 0.6959], ["O", 0.3733, 0.4006, 0.5665], ["N", 0.2711, 0.1977, 0.6256], ["Hf", 0.4912, 0.7587, 0.8641], ["Hf", 0.4363, 0.0208, 0.8231], ["O", 0.75, 0.4064, 0.9554], ["Hf", 0.1218, 0.1909, 0.8946], ["N", 0.6199, 0.4892, 0.7715]]}, "structure_after_r2scan": {"lattice_angstrom": [[11.115, 0.0, 0.0], [0.0, 11.115, 0.0], [0.0, 0.0, 30.547]], "sites_fractional": [["Ga", 0.9999, 0.9764, 0.4533], ["Ga", 0.27, 0.2646, 0.4585], ["Ga", 0.9836, 0.4998, 0.4575], ["Ga", 0.2893, 0.7949, 0.4669], ["Ga", 0.4988, 0.0111, 0.4619], ["Ga", 0.7882, 0.2735, 0.4634], ["Ga", 0.5018, 0.4852, 0.4413], ["Ga", 0.7105, 0.7166, 0.453], ["P", 0.1251, 0.3794, 0.4161], ["As", 0.3738, 0.125, 0.4097], ["P", 0.1352, 0.8665, 0.411], ["As", 0.3681, 0.6363, 0.4135], ["P", 0.6415, 0.3605, 0.4086], ["As", 0.8805, 0.1249, 0.4126], ["P", 0.6227, 0.8812, 0.4147], ["As", 0.8721, 0.6298, 0.4096], ["Ga", 0.0076, 0.2508, 0.3659], ["Ga", 0.2435, 0.0005, 0.3642], ["Ga", 0.0084, 0.7509, 0.364], ["Ga", 0.2432, 0.5043, 0.3665], ["Ga", 0.5067, 0.246, 0.3641], ["Ga", 0.7462, 0.0013, 0.366], ["Ga", 0.5034, 0.754, 0.3659], ["Ga", 0.747, 0.4984, 0.3634], ["P", 0.125, 0.125, 0.3184], ["As", 0.375, 0.375, 0.3184], ["P", 0.125, 0.625, 0.3184], ["As", 0.375, 0.875, 0.3184], ["P", 0.625, 0.125, 0.3184], ["As", 0.875, 0.375, 0.3184], ["P", 0.625, 0.625, 0.3184], ["As", 0.875, 0.875, 0.3184], ["Ga", 0.0044, 0.0, 0.2729], ["Ga", 0.2456, 0.25, 0.2729], ["Ga", 0.0044, 0.5, 0.2729], ["Ga", 0.2456, 0.75, 0.2729], ["Ga", 0.5044, 0.0, 0.2729], ["Ga", 0.7456, 0.25, 0.2729], ["Ga", 0.5044, 0.5, 0.2729], ["Ga", 0.7456, 0.75, 0.2729], ["P", 0.125, 0.375, 0.2274], ["As", 0.375, 0.125, 0.2274], ["P", 0.125, 0.875, 0.2274], ["As", 0.375, 0.625, 0.2274], ["P", 0.625, 0.375, 0.2274], ["As", 0.875, 0.125, 0.2274], ["P", 0.625, 0.875, 0.2274], ["As", 0.875, 0.625, 0.2274], ["Ga", 0.0044, 0.25, 0.1819], ["Ga", 0.2456, 0.0, 0.1819], ["Ga", 0.0044, 0.75, 0.1819], ["Ga", 0.2456, 0.5, 0.1819], ["Ga", 0.5044, 0.25, 0.1819], ["Ga", 0.7456, 0.0, 0.1819], ["Ga", 0.5044, 0.75, 0.1819], ["Ga", 0.7456, 0.5, 0.1819], ["P", 0.125, 0.125, 0.1365], ["As", 0.375, 0.375, 0.1365], ["P", 0.125, 0.625, 0.1365], ["As", 0.375, 0.875, 0.1365], ["P", 0.625, 0.125, 0.1365], ["As", 0.875, 0.375, 0.1365], ["P", 0.625, 0.625, 0.1365], ["As", 0.875, 0.875, 0.1365], ["Ga", 0.0022, 0.0058, 0.0895], ["Ga", 0.2426, 0.2465, 0.0902], ["Ga", 0.0081, 0.495, 0.0892], ["Ga", 0.2418, 0.7499, 0.0889], ["Ga", 0.4997, 0.0062, 0.0907], ["Ga", 0.7489, 0.2466, 0.0886], ["Ga", 0.502, 0.5027, 0.0913], ["Ga", 0.7417, 0.7481, 0.0888], ["P", 0.1245, 0.3624, 0.0407], ["As", 0.3574, 0.1118, 0.0443], ["P", 0.1173, 0.8788, 0.0436], ["As", 0.3818, 0.6331, 0.042], ["P", 0.6109, 0.364, 0.0475], ["As", 0.8859, 0.1317, 0.0376], ["P", 0.621, 0.8887, 0.0436], ["As", 0.8632, 0.6055, 0.0453], ["Ga", 0.0328, 0.2239, 0.9824], ["Ga", 0.2397, 0.994, 0.9875], ["Ga", 0.9655, 0.765, 0.0083], ["Ga", 0.2735, 0.4704, 0.0038], ["Ga", 0.4822, 0.2438, 0.0019], ["Ga", 0.7697, 0.9864, 0.9961], ["Ga", 0.4722, 0.8066, 0.9966], ["Ga", 0.7107, 0.4925, 0.9999], ["N", 0.4798, 0.7661, 0.6346], ["Hf", 0.5967, 0.1088, 0.727], ["O", 0.0948, 0.2529, 0.8305], ["O", 0.8289, 0.0311, 0.58], ["O", 0.9145, 0.9973, 0.8138], ["N", 0.2823, 0.1493, 0.796], ["N", 0.8324, 0.9104, 0.6617], ["Hf", 0.9353, 0.5319, 0.6897], ["N", 0.3178, 0.9888, 0.67], ["Hf", 0.6591, 0.8349, 0.6596], ["O", 0.4893, 0.7232, 0.8155], ["O", 0.0491, 0.7221, 0.9571], ["O", 0.6802, 0.7865, 0.5947], ["N", 0.3994, 0.9094, 0.4962], ["N", 0.2337, 0.5309, 0.9476], ["Hf", 0.0315, 0.582, 0.7933], ["O", 0.8295, 0.8321, 0.9808], ["O", 0.0325, 0.2622, 0.5542], ["N", 0.6298, 0.2575, 0.7694], ["O", 0.5723, 0.8561, 0.9339], ["Hf", 0.814, 0.847, 0.552], ["N", 0.9936, 0.7513, 0.827], ["O", 0.8126, 0.6642, 0.6778], ["Al", 0.0088, 0.3059, 0.659], ["O", 0.1169, 0.0322, 0.5804], ["O", 0.7191, 0.2318, 0.6092], ["Hf", 0.2661, 0.3329, 0.8149], ["N", 0.3356, 0.8524, 0.9625], ["O", 0.1571, 0.4615, 0.7958], ["O", 0.7651, 0.1776, 0.703], ["O", 0.8657, 0.5101, 0.7616], ["O", 0.0991, 0.0581, 0.4942], ["N", 0.7078, 0.4373, 0.6952], ["O", 0.7397, 0.745, 0.7876], ["O", 0.8841, 0.3944, 0.4888], ["Hf", 0.1668, 0.7714, 0.7325], ["O", 0.9637, 0.355, 0.7107], ["Hf", 0.2946, 0.0431, 0.7376], ["Al", 0.4621, 0.6723, 0.6874], ["N", 0.46, 0.2154, 0.6932], ["Hf", 0.5921, 0.0428, 0.9146], ["O", 0.0189, 0.5705, 0.5131], ["O", 0.8114, 0.1845, 0.5161], ["O", 0.4404, 0.4097, 0.8442], ["Hf", 0.5084, 0.8306, 0.5641], ["Hf", 0.6714, 0.1219, 0.5518], ["O", 0.611, 0.3879, 0.5226], ["O", 0.6897, 0.4282, 0.862], ["Hf", 0.1079, 0.6861, 0.5535], ["O", 0.1539, 0.4031, 0.6604], ["Hf", 0.358, 0.4421, 0.9139], ["N", 0.4977, 0.1574, 0.8666], ["Hf", 0.0711, 0.1062, 0.7962], ["N", 0.1712, 0.1691, 0.7096], ["Hf", 0.2231, 0.7109, 0.9458], ["N", 0.2852, 0.2012, 0.5193], ["Hf", 0.2164, 0.2953, 0.5709], ["O", 0.1223, 0.4659, 0.5755], ["O", 0.4041, 0.3719, 0.9719], ["N", 0.2662, 0.6439, 0.6025], ["Hf", 0.5246, 0.401, 0.7297], ["O", 0.6313, 0.6263, 0.9769], ["O", 0.4477, 0.5152, 0.6861], ["N", 0.984, 0.2937, 0.9255], ["O", 0.7037, 0.9967, 0.7716], ["O", 0.9815, 0.1526, 0.6471], ["O", 0.9021, 0.1971, 0.7771], ["Al", 0.7965, 0.0993, 0.8021], ["O", 0.5646, 0.1476, 0.495], ["Hf", 0.7126, 0.6134, 0.7398], ["Hf", 0.6071, 0.2768, 0.837], ["O", 0.0394, 0.6145, 0.6428], ["O", 0.8495, 0.8065, 0.8918], ["O", 0.6338, 0.9485, 0.5409], ["Hf", 0.2822, 0.3001, 0.6929], ["Hf", 0.4641, 0.2877, 0.5251], ["O", 0.1671, 0.7346, 0.8855], ["Hf", 0.7223, 0.7289, 0.9371], ["O", 0.1142, 0.0243, 0.8545], ["N", 0.4667, 0.996, 0.7628], ["Hf", 0.1637, 0.8503, 0.8317], ["N", 0.1511, 0.1122, 0.9562], ["Hf", 0.3067, 0.8178, 0.6373], ["O", 0.5234, 0.1306, 0.9614], ["Hf", 0.442, 0.1061, 0.6387], ["Hf", 0.7219, 0.4083, 0.6261], ["Hf", 0.8, 0.0848, 0.6484], ["O", 0.9651, 0.5258, 0.8584], ["O", 0.3593, 0.9303, 0.5842], ["O", 0.5699, 0.5084, 0.6002], ["Hf", 0.1535, 0.067, 0.6488], ["O", 0.7487, 0.0385, 0.9394], ["O", 0.7887, 0.5069, 0.5694], ["Hf", 0.8063, 0.3235, 0.7426], ["O", 0.3351, 0.8958, 0.8553], ["Al", 0.1633, 0.5325, 0.6265], ["O", 0.6102, 0.5869, 0.4703], ["O", 0.4186, 0.6121, 0.8917], ["O", 0.8508, 0.5925, 0.9285], ["Al", 0.4153, 0.5588, 0.5879], ["N", 0.9664, 0.7797, 0.5815], ["O", 0.6383, 0.6845, 0.8789], ["O", 0.2532, 0.3182, 0.8854], ["Hf", 0.6435, 0.5604, 0.5368], ["O", 0.5047, 0.171, 0.5784], ["N", 0.0305, 0.6559, 0.7281], ["Hf", 0.9728, 0.0924, 0.5413], ["O", 0.9017, 0.9414, 0.5034], ["N", 0.9114, 0.4063, 0.6271], ["N", 0.5875, 0.7492, 0.7181], ["Hf", 0.5563, 0.5567, 0.8395], ["Hf", 0.957, 0.7834, 0.6484], ["O", 0.5726, 0.9233, 0.8485], ["O", 0.7466, 0.7177, 0.5133], ["O", 0.1992, 0.7054, 0.791], ["Hf", 0.2476, 0.9876, 0.5302], ["Hf", 0.5779, 0.8486, 0.7789], ["O", 0.1154, 0.8647, 0.6641], ["Hf", 0.8434, 0.8409, 0.8288], ["O", 0.4812, 0.6591, 0.546], ["N", 0.6079, 0.0181, 0.6603], ["N", 0.1611, 0.9385, 0.7665], ["Hf", 0.9831, 0.6787, 0.893], ["O", 0.7424, 0.1677, 0.8496], ["O", 0.3994, 0.3762, 0.4711], ["N", 0.1852, 0.8093, 0.5173], ["O", 0.3499, 0.3658, 0.7516], ["Hf", 0.9482, 0.4279, 0.5558], ["Hf", 0.8495, 0.4165, 0.9051], ["O", 0.3151, 0.7296, 0.6985], ["O", 0.3637, 0.4096, 0.5682], ["N", 0.2684, 0.2032, 0.6259], ["Hf", 0.4736, 0.7879, 0.8803], ["Hf", 0.4103, 0.0461, 0.8278], ["O", 0.7496, 0.392, 0.955], ["Hf", 0.1156, 0.1951, 0.8969], ["N", 0.5911, 0.5188, 0.7746]]}, "definitions": "The barrier for holes is the channel's valence edge less the insulator's, and that for electrons is the insulator's conduction edge less the channel's. By our own rule, the glass's valence edge passes over one filled level for every 20 anions, which in oxides usually puts it 0.2 to 0.7 eV under the highest, and with nitrogen can put it further. Its conduction edge passes over up to as many empty levels that are spread over fewer than ten atoms.", "run_times": ["r²SCAN and HSE06 on the channel's crystal in our DFT code (8 atoms): 49 s on 16 vCPUs (AMD EPYC).", "melt, quench and vibrations of the glass with PET-MAD, 6 runs (105 atoms): 884 to 3,028 s each on 4 vCPUs (AMD EPYC, Intel Xeon).", "r²SCAN relaxation of the glass in our DFT code, 6 runs (105 atoms): 165 to 512 s each on 16 vCPUs (AMD EPYC, Intel Xeon).", "levels of the glass in our DFT code, once with HSE06 and twice with dielectric-dependent PBE0, 6 runs (105 atoms): 536 to 952 s each on 16 vCPUs (AMD EPYC, Intel Xeon).", "melt and quench of the insulator on the channel with PET-MAD, 10 runs (225 atoms): 1,006 to 1,425 s each on 16 vCPUs (AMD EPYC, Intel Xeon).", "r²SCAN relaxation of the stack in our DFT code, 10 runs (225 atoms): 273 to 801 s each on 16 vCPUs (AMD EPYC, Intel Xeon)."]}